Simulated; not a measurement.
{"formula": "MnGe2F6", "space_group": "P2_1/c", "property": "dielectric response", "method": {"name": "r²SCAN+U (U = 1.7 eV on Mn) finite displacements for the vibrations and the Born charges, by forces and Berry phases, and HSE06 perturbation theory for the electronic permittivity, at 0 K, in its magnetic order", "program": "dft", "known_error": "In our tests of this method on magnetic insulators in which HSE06 gave a value, most of them with a U, the electronic permittivity was typically 5% from the measured one (12 crystals, whose mean errors reached 10%), and the static one typically 7% (15, many measured at room temperature, whose mean errors reached 21%)."}, "notes": ["Perturbation theory here doesn't take r²SCAN with spin, so the electronic permittivity is HSE06's, on the same structure.", "The indices and the reflectance, at normal incidence, hold well below the gap and above the vibrations, and the polarisability is by Clausius and Mossotti's relation. A single permittivity is a mean over directions, and the single index and the reflectance follow from the mean electronic permittivity. The principal indices are listed lowest first, and the birefringence is their spread.", "Tensors have x along a and y in the plane of a and b, and a Born tensor is that of the atom at its site's listed position, with a row for each direction of the field. An element's sites are numbered in the structure's order.", "The listed frequencies are harmonic, at Γ and transverse, with each degenerate set given once. Stability away from Γ wasn't calculated.", "The remaining notes are on the crystal's structure and ground state.", "In our tests on five chlorides and bromides, the gap in r²SCAN with a U was up to 1.5 eV too narrow. We have tested no fluoride, whose gap may be several eV too narrow.", "r²SCAN+U can choose the wrong magnetic order, or give one to a crystal that really has none."], "caution": "The crystal's structure or ground state is in some doubt; see the notes after the results.", "structure": {"cell": {"a": 5.07, "b": 5.927, "c": 10.871, "beta": 114.17}, "sites": [["Mn", "2a", 0, 0, 0], ["Ge", "4e", 0.3469, 0.1218, 0.3456], ["F", "4e", 0.2415, 0.2132, 0.1667], ["F", "4e", 0.2378, 0.096, 0.887], ["F", "4e", 0.2825, 0.7626, 0.6087]], "relaxed_in": "r²SCAN+U (U = 1.7 eV on Mn)", "starting_structure": "a guess, made by putting other elements into another crystal's structure, and relaxing or resizing it with learned potentials"}, "values": {"static_permittivity": 6.06, "electronic_permittivity": 2.46, "ionic_permittivity": 3.6, "refractive_index": 1.57, "principal_refractive_indices": [1.53, 1.536, 1.634], "birefringence": 0.104, "reflectance_below_the_gap": 0.049, "electronic_polarisability_Å3_per_formula_unit": 11.6, "static_permittivity_tensor": [[6.05, 0, 0.74], [0, 5.13, 0], [0.74, 0, 6.99]], "electronic_permittivity_tensor": [[2.36, 0, 0.04], [0, 2.34, 0], [0.04, 0, 2.66]], "born_charges_e": [{"site": "Mn", "mean": 2.56, "tensor": [[2.48, -0.19, 0.09], [0.2, 2.28, -0.28], [0.07, 0.13, 2.91]]}, {"site": "Ge", "mean": 2.29, "tensor": [[2.2, -0.15, -0.02], [0.16, 2.39, 0.05], [-0.13, -0.22, 2.28]]}, {"site": "F1", "mean": -1.24, "tensor": [[-0.6, -0.13, 0.04], [-0.22, -0.85, 0.1], [0.21, 0.36, -2.27]]}, {"site": "F2", "mean": -1.16, "tensor": [[-1.12, -0.79, 0.28], [-0.55, -1.64, 0.29], [0.23, 0.24, -0.72]]}, {"site": "F3", "mean": -1.17, "tensor": [[-1.72, -0.78, -0.35], [-0.62, -1.03, -0.2], [-0.35, -0.21, -0.75]]}], "infrared_active_frequencies_cm-1": [44, 51, 64, 78, 97, 102, 108, 126, 135, 164, 174, 175, 182, 211, 225, 272, 285, 308, 312, 354, 357, 425, 429, 430, 435, 503, 513], "permittivity_that_each_adds": [0.01, 0.4, 0.3, 0.14, 0.0, 0.03, 0.0, 0.12, 0.0, 0.0, 0.49, 0.0, 0.42, 0.01, 0.02, 0.22, 0.14, 0.01, 0.07, 0.06, 0.14, 0.38, 0.38, 0.0, 0.03, 0.18, 0.03], "other_optical_frequencies_cm-1": [50, 65, 71, 83, 94, 99, 106, 131, 140, 166, 186, 207, 225, 227, 281, 281, 326, 327, 414, 417, 422, 528, 547, 548], "highest_polar_longitudinal_frequency_cm-1": 578}, "ground_state": {"method": "r²SCAN+U", "program": "dft", "energy_above_hull_meV_per_atom": 44, "magnetic_order": "antiferromagnetic"}, "notes_on_the_results": {"notes": ["Of the 3.60 that the ions add to the mean permittivity, 0.49 comes from the vibration at 174 cm⁻¹ (kinetic energy 49% Mn and 47% F), 0.42 from that at 182 cm⁻¹ (51% F and 45% Mn) and 0.40 from that at 51 cm⁻¹ (47% F, 29% Ge and 24% Mn). The polar vibrations' mean frequency, weighted by what each adds and taken over inverse squares, is 109 cm⁻¹.", "The lowest optical vibration's kinetic energy is 44% Ge, 40% F and 16% Mn, and the highest one's 84% F and 16% Ge.", "The structure's symmetry forbids piezoelectricity.", "For comparison, the crystal was relaxed again and calculated wholly in PBEsol, with a U of 3.9 eV on Mn. Its volume there is 5.2% larger. Its gap on the k-mesh is then 4.05 eV. That gives a mean electronic permittivity of 2.56 and a static one of 6.48, with the lowest vibration at 33 cm⁻¹. That relaxation, and any run in PBEsol with phonons or Berry phases, count in this record's times, but not in its values.", "The remaining notes are on the crystal's structure and ground state.", "The crystal's relaxation moved far from the starting structure."]}, "run_times": {"this_property": ["r²SCAN+U finite-difference Γ-point phonons with their ground state (18 atoms, 36 k-points, spin-polarised): 7.2 min on 16 vCPUs (AMD EPYC).", "r²SCAN+U single point with Berry-phase polarisation, 28 runs (18 atoms, 60 k-points, spin-polarised): 8 to 24 s each on 16 vCPUs (AMD EPYC), summing to 9.3 min.", "HSE06 single point (18 atoms, 12 k-points, spin-polarised): 29 s on 16 vCPUs (AMD EPYC).", "HSE06 DFPT permittivity and Born charges with their ground state (18 atoms, 12 k-points, further k-points of its own for the field's response, spin-polarised): 4.5 min on 32 vCPUs (AMD EPYC).", "PBEsol+U single point (18 atoms, 36 k-points, spin-polarised): 15 s on 4 vCPUs (AMD EPYC).", "PBEsol+U single point (18 atoms, 126 k-points, spin-polarised): 19 s on 16 vCPUs (AMD EPYC).", "PBEsol+U relaxation (18 atoms, 36 k-points, spin-polarised, 9 steps): 19 s on 16 vCPUs (AMD EPYC).", "PBEsol+U single point with band energies, 3 runs (18 atoms, 126 k-points, spin-polarised): from 18 s (bands at 30 k-points) to 29 s (bands at 140 k-points) on 16 vCPUs (AMD EPYC), summing to 66 s.", "PBEsol+U DFPT Γ-point phonons, permittivity and Born charges with their ground state (18 atoms, 36 k-points, further k-points of its own for the field's response, spin-polarised): 1.8 min on 16 vCPUs (AMD EPYC).", "Together these used 7.9 vCPU-hours."]}}